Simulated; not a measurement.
{"formula": "SrPt4Zn8", "space_group": "I4/mmm", "property": "Bader charges", "method": {"name": "r²SCAN, with Bader's analysis of the density", "program": "our DFT code", "known_error": "In our tests on over 100 crystals, our DFT code's and VASP's mean charges of an element differed by 0.01 e in the median, and by about 0.3 e at most, in perchlorates, where our DFT code's match a calculation with all the electrons."}, "notes": ["A Bader charge is not an oxidation state: in a salt it's usually smaller, and in an alloy it also counts how the atoms share the space.", "Our own script averages the atoms' charges, and gives any maximum of the density on a bond between two like atoms of a non-metal or metalloid to those atoms.", "Electrons between the atoms, as in an electride, count as an atom's unless the density has a maximum there.", "The values leave out spin–orbit coupling."], "values": {"mean_charges_e": {"Sr": 1.39, "Pt": -1.0, "Zn": 0.33}, "mean_basin_volumes_Å3": {"Sr": 17.1, "Pt": 21.0, "Zn": 13.8}}, "structure": {"cell": {"a": 8.779, "c": 5.483}, "sites": [["Sr", "2a", 0, 0, 0], ["Pt", "8f", 0.25, 0.25, 0.25], ["Zn", "8i", 0.3487, 0, 0], ["Zn", "8j", 0.2712, 0.5, 0]], "relaxed_in": "r²SCAN", "starting_structure": "a calculated one from the Alexandria database"}, "ground_state": {"method": "r²SCAN", "program": "our DFT code", "energy_above_hull_meV_per_atom": 45, "magnetic_order": "none"}, "run_times": {"this_property": ["Our DFT code, r²SCAN single point with Bader charges (13 atoms, 384 k-points): 51 s on 4 vCPUs (AMD EPYC)."]}}